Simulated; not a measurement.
{"material": "amorphous SiO₂/largely crystalline HfO₂ with an oxide layer of 75% Sm and 25% Ta", "family": "dipole layers between amorphous silica and largely crystalline hafnia", "design": {"dopant": "Sm", "codopant": "Ta", "share": 25}, "added_cations_1e14_per_cm2": {"Sm": 5.44, "Ta": 1.81}, "method": "Learned potentials made this structure. NEP89 quenched the two films, and PET-MAD relaxed them, and then, with every mass set to 25 u, melted the middle of the stack at 5000 K, held it at 3200 K for 4.5 ps, cooled it to 1400 K in 9 ps and then to 100 K, and relaxed it. r²SCAN in our DFT code at 500 eV (PAW, Γ point, dipole correction) then relaxed it for up to 12 steps, towards 0.12 eV/Å. Atoms tagged 0 stayed where the potentials put them, and those tagged 2 moved as one body. The undoped stacks' and crystalline oxides' values were calculated beforehand in our DFT code, with the same PAW files. A threshold shift is the vacuum step of a blank, which is the same stack with a layer of HfO₂, less this stack's. The learned potential is poor for open 4f shells, so it melted Y in place of Sm, and only the DFT relaxation tells the two apart. There Sm is trivalent, with its 4f electrons held in the core, so their levels are left out of the gap.", "check_against_measurements": "This method missed its check: for six elements, differences between mean shifts were 0.32 V off, where 0.25 was allowed and predicting no change gives 0.44. That supports a large change's direction, and not its size. The other quantities are unchecked. No measured shift was compared for Sm.", "limits": "There is no silicon channel, gate metal or fixed charge, and the layer was put at the interface by hand. The potentials have no explicit long-range electrostatics. PET-MAD's energies favour large dipoles more than r²SCAN's do, so it probably exaggerates differences between layers. The slab's free faces can set its gap. The melt's height is fixed by an assumed volume for each oxide, which the added thickness mostly repeats.", "note": "This is one small glass. Its step scatters from glass to glass by 0.6 to 1.2 V, depending on the layer, so only the mean of many is a prediction. A state's shares are as our DFT code divides it among the atoms, and another division would give other shares.", "caution": "Some of these results are doubtful; see the notes after them.", "zero_of_the_shifts": "The blank only adds HfO₂ to HfO₂, which should shift nothing, yet its vacuum step lies 0.26 ± 0.05 V from that of the stack with no layer, for an unknown cause. So the zero of these shifts is unsure by about that much, and those from the blank were mostly more negative than the measured ones.", "threshold_shift_of_all_cells_V": {"mean": -0.351, "standard_error": 0.07, "cells": 128, "mean_from_the_stack_with_no_layer": -0.087}, "r2SCAN": {"vacuum_step_hafnia_less_silica_eV": -0.95, "slab_gap_eV": 4.111, "highest_filled_state_shares": {"O": 0.95, "Si": 0.01, "Hf": 0.02, "Sm": 0.03, "Ta": 0.0}, "lowest_empty_state_shares": {"O": 0.37, "Si": 0.0, "Hf": 0.15, "Sm": 0.02, "Ta": 0.46}, "threshold_shift_V": -0.048, "largest_force_left_eV_per_angstrom": 0.103, "dopants": {"Sm": {"effective_coordination_number": 5.16, "oxygen_bond_angstrom": 2.338, "share_of_its_oxygens_on_Si": 0.45, "share_of_its_oxygens_on_Hf": 0.55}, "Ta": {"effective_coordination_number": 5.47, "oxygen_bond_angstrom": 1.969, "share_of_its_oxygens_on_Si": 0.08, "share_of_its_oxygens_on_Hf": 0.75}}, "Si_O_Si_bridges": 42, "oxygens_on_one_Si": 12, "O_O_bonds": 0}, "structure_from_the_learned_potentials": {"cell_angstrom": [10.5, 10.5, 30.0], "elements": "O O Si Si Si Si O Si O O O Si O O O O O O O O Si Si Si Si O O O O O O O Si O O O O O O Si O Si O O O Si Si Si Si O O Si Si Si O O O Si O O O O O O Si Si Si O O O O O O Hf O O O Hf O Hf O O Hf Hf O Hf O O O O Hf O Hf Hf O O O O O O O O O O O O O O O O Hf O O Hf Hf O Hf O O O O Hf Hf Hf O Hf Hf Hf Hf O O O O O O Hf O O O O Hf Hf O O Hf O O Sm Ta O O Sm O O O Sm O O O Sm Sm O Sm O O Ta O", "tags": "0100001111100111010100100100001000100110110110111110111110110001001100001121112222212221222111221122212121111112122221121212122112112221121121211111111111111111111111", "positions_angstrom": [[1.488, 1.186, 7.201], [3.73, 1.143, 10.549], [5.208, 3.607, 6.545], [2.001, 6.512, 8.766], [0.108, 1.765, 7.896], [2.524, 10.424, 6.975], [10.496, 3.304, 11.552], [7.791, 0.958, 12.09], [3.546, 1.079, 13.339], [5.868, 8.604, 17.244], [7.172, 2.449, 12.429], [10.142, 4.735, 8.196], [2.964, 9.984, 8.494], [7.407, 8.346, 11.013], [5.214, 9.399, 9.937], [7.665, 10.455, 13.375], [0.076, 7.246, 5.402], [1.757, 7.477, 12.826], [6.92, 10.474, 6.414], [3.052, 8.95, 14.394], [5.449, 0.636, 6.748], [6.545, 5.991, 6.687], [5.239, 2.171, 16.556], [3.738, 6.014, 6.41], [5.057, 3.62, 8.162], [6.564, 3.803, 10.239], [7.717, 6.801, 5.931], [5.443, 2.107, 6.068], [2.614, 6.814, 5.578], [1.752, 9.341, 6.044], [2.123, 7.023, 10.284], [5.653, 4.68, 9.225], [9.348, 0.839, 7.386], [1.266, 7.563, 7.77], [7.038, 6.436, 16.069], [9.539, 5.99, 7.375], [3.376, 6.123, 7.995], [4.394, 7.196, 12.515], [9.649, 4.614, 11.149], [9.103, 8.836, 6.517], [3.211, 8.298, 12.916], [0.209, 1.676, 9.502], [10.342, 3.314, 7.415], [9.384, 1.004, 11.776], [6.867, 3.915, 11.823], [9.23, 7.217, 6.331], [2.985, 0.624, 11.925], [5.861, 7.567, 15.988], [4.679, 5.518, 10.249], [9.266, 4.554, 9.57], [0.14, 1.748, 11.12], [4.172, 0.146, 9.373], [4.404, 5.664, 11.843], [8.259, 4.785, 12.006], [0.126, 5.835, 11.598], [2.828, 5.216, 12.047], [1.654, 6.309, 11.678], [7.96, 9.428, 8.611], [1.442, 1.061, 11.743], [7.108, 0.443, 10.729], [6.523, 4.466, 6.119], [3.907, 4.44, 5.982], [3.986, 0.092, 6.228], [6.895, 9.478, 9.984], [1.427, 7.761, 6.153], [8.323, 10.082, 7.184], [6.284, 2.162, 15.297], [5.625, 4.777, 12.525], [5.176, 6.732, 6.22], [1.083, 5.178, 8.806], [6.45, 5.825, 8.338], [5.37, 0.556, 8.367], [7.578, 1.737, 20.409], [2.105, 10.138, 17.018], [7.523, 4.229, 22.776], [9.264, 8.221, 20.926], [5.86, 9.787, 18.843], [9.245, 5.665, 20.856], [7.524, 8.01, 24.155], [0.528, 6.763, 22.573], [4.023, 4.235, 22.785], [5.774, 5.345, 23.059], [4.021, 8.013, 24.161], [8.144, 8.07, 18.697], [5.774, 0.101, 23.068], [0.523, 4.234, 22.785], [9.273, 1.464, 24.548], [5.747, 5.669, 20.954], [2.272, 1.469, 24.555], [4.023, 2.765, 24.179], [5.773, 1.466, 24.545], [0.595, 6.958, 20.508], [7.46, 6.91, 20.416], [0.303, 0.288, 18.98], [2.273, 9.161, 24.592], [2.273, 3.913, 24.598], [3.704, 1.937, 16.165], [2.296, 8.162, 20.654], [9.27, 3.909, 24.597], [0.526, 9.488, 22.775], [4.016, 1.516, 22.592], [1.198, 7.238, 16.172], [2.272, 6.718, 24.538], [2.18, 0.355, 20.818], [7.522, 1.511, 22.59], [9.303, 2.892, 20.686], [7.693, 3.019, 18.712], [3.984, 10.467, 19.12], [4.095, 5.506, 19.007], [5.724, 4.218, 19.204], [7.772, 0.134, 19.004], [4.011, 6.764, 22.575], [2.952, 0.406, 15.177], [0.525, 8.011, 24.16], [5.775, 9.157, 24.587], [2.273, 0.107, 23.073], [7.523, 9.484, 22.769], [2.39, 4.853, 17.185], [9.238, 7.752, 14.462], [4.021, 9.488, 22.775], [2.138, 9.57, 19.011], [0.523, 2.764, 24.18], [3.998, 1.587, 20.468], [9.274, 6.714, 24.527], [0.529, 1.771, 20.486], [9.273, 5.345, 23.059], [2.273, 5.351, 23.064], [3.985, 6.957, 20.419], [5.849, 0.374, 20.82], [5.776, 3.911, 24.598], [0.557, 2.963, 18.724], [2.21, 2.87, 20.775], [5.771, 6.717, 24.526], [0.525, 1.516, 22.592], [7.523, 2.762, 24.176], [2.32, 5.596, 20.908], [9.284, 0.334, 20.959], [9.272, 9.154, 24.585], [5.847, 2.855, 20.652], [9.336, 4.372, 19.159], [9.275, 0.101, 23.068], [9.51, 9.658, 16.459], [7.521, 6.758, 22.571], [2.291, 4.232, 19.218], [0.597, 5.547, 19.102], [1.054, 0.594, 14.848], [0.53, 8.854, 14.858], [9.313, 9.432, 19.48], [5.606, 3.654, 17.194], [3.127, 9.489, 11.832], [9.035, 7.122, 16.728], [7.407, 5.478, 19.036], [3.93, 2.932, 18.99], [6.175, 8.572, 14.741], [7.562, 8.175, 13.139], [0.345, 8.313, 18.905], [5.702, 8.111, 20.098], [3.126, 7.775, 18.381], [0.156, 1.08, 16.858], [7.469, 0.288, 15.676], [9.264, 4.979, 17.168], [7.674, 3.736, 16.37], [4.378, 6.82, 15.906], [5.841, 0.865, 17.374], [2.787, 6.61, 16.924], [8.837, 1.924, 16.125]]}, "structure_after_r2SCAN": {"cell_angstrom": [10.5, 10.5, 30.0], "elements": "O O Si Si Si Si O Si O O O Si O O O O O O O O Si Si Si Si O O O O O O O Si O O O O O O Si O Si O O O Si Si Si Si O O Si Si Si O O O Si O O O O O O Si Si Si O O O O O O Hf O O O Hf O Hf O O Hf Hf O Hf O O O O Hf O Hf Hf O O O O O O O O O O O O O O O O Hf O O Hf Hf O Hf O O O O Hf Hf Hf O Hf Hf Hf Hf O O O O O O Hf O O O O Hf Hf O O Hf O O Sm Ta O O Sm O O O Sm O O O Sm Sm O Sm O O Ta O", "tags": "0100001111100111010100100100001000100110110110111110111110110001001100001121112222212221222111221122212121111112122221121212122112112221121121211111111111111111111111", "positions_angstrom": [[1.488, 1.186, 7.201], [3.729, 1.186, 10.499], [5.208, 3.607, 6.545], [2.001, 6.512, 8.766], [0.108, 1.765, 7.896], [2.524, 10.424, 6.975], [10.491, 3.282, 11.569], [7.781, 0.892, 12.062], [3.541, 1.125, 13.225], [5.787, 8.482, 16.907], [7.208, 2.434, 12.425], [10.142, 4.735, 8.196], [2.964, 9.984, 8.494], [7.409, 8.292, 10.901], [5.197, 9.394, 9.924], [7.647, 10.325, 13.264], [0.076, 7.246, 5.402], [1.805, 7.483, 12.794], [6.92, 10.474, 6.414], [3.135, 8.982, 14.303], [5.449, 0.636, 6.748], [6.545, 5.991, 6.687], [4.979, 2.132, 16.303], [3.738, 6.014, 6.41], [5.057, 3.62, 8.162], [6.592, 3.786, 10.203], [7.717, 6.801, 5.931], [5.443, 2.107, 6.068], [2.614, 6.814, 5.578], [1.752, 9.341, 6.044], [2.133, 7.001, 10.285], [5.653, 4.68, 9.225], [9.348, 0.839, 7.386], [1.266, 7.563, 7.77], [7.02, 6.338, 15.547], [9.539, 5.99, 7.375], [3.376, 6.123, 7.995], [4.416, 7.177, 12.434], [9.676, 4.602, 11.152], [9.103, 8.836, 6.517], [3.262, 8.311, 12.844], [0.19, 1.703, 9.49], [10.342, 3.314, 7.415], [9.363, 0.982, 11.723], [6.885, 3.88, 11.776], [9.23, 7.217, 6.331], [2.971, 0.619, 11.843], [5.817, 7.44, 15.653], [4.673, 5.474, 10.251], [9.277, 4.561, 9.58], [0.123, 1.731, 11.103], [4.172, 0.146, 9.373], [4.407, 5.632, 11.839], [8.263, 4.778, 12.0], [0.143, 5.822, 11.618], [2.837, 5.182, 12.056], [1.679, 6.293, 11.684], [7.96, 9.428, 8.611], [1.425, 1.011, 11.66], [7.084, 0.441, 10.685], [6.523, 4.466, 6.119], [3.907, 4.44, 5.982], [3.986, 0.092, 6.228], [6.88, 9.468, 9.953], [1.427, 7.761, 6.153], [8.323, 10.082, 7.184], [5.889, 1.938, 14.967], [5.653, 4.741, 12.511], [5.176, 6.732, 6.22], [1.083, 5.178, 8.806], [6.45, 5.825, 8.338], [5.37, 0.556, 8.367], [7.29, 1.507, 20.048], [1.883, 9.987, 16.657], [7.257, 4.03, 22.352], [9.036, 8.069, 20.39], [5.496, 9.643, 18.518], [8.982, 5.465, 20.463], [7.258, 7.81, 23.731], [0.262, 6.564, 22.15], [3.757, 4.035, 22.362], [5.508, 5.146, 22.635], [3.755, 7.813, 23.737], [7.989, 7.82, 18.232], [5.508, -0.098, 22.644], [0.257, 4.034, 22.361], [9.007, 1.265, 24.124], [5.465, 5.471, 20.502], [2.006, 1.269, 24.131], [3.757, 2.565, 23.755], [5.507, 1.267, 24.121], [0.289, 6.822, 20.074], [7.274, 6.787, 19.982], [0.128, 0.179, 18.603], [2.007, 8.962, 24.168], [2.007, 3.714, 24.174], [3.396, 2.019, 16.033], [2.018, 7.978, 20.261], [9.004, 3.71, 24.173], [0.26, 9.288, 22.351], [3.75, 1.316, 22.168], [1.294, 7.062, 16.047], [2.006, 6.519, 24.115], [1.917, 0.168, 20.471], [7.256, 1.312, 22.166], [9.055, 2.685, 20.312], [7.322, 2.844, 18.521], [3.674, 10.433, 18.742], [3.859, 5.492, 18.473], [5.534, 4.049, 18.869], [7.434, -0.066, 18.557], [3.745, 6.564, 22.151], [2.843, 0.454, 15.002], [0.259, 7.812, 23.736], [5.509, 8.958, 24.163], [2.007, -0.092, 22.649], [7.257, 9.284, 22.345], [2.216, 4.642, 16.806], [9.334, 7.622, 14.409], [3.756, 9.289, 22.352], [1.9, 9.421, 18.665], [0.257, 2.565, 23.756], [3.728, 1.51, 20.086], [9.008, 6.515, 24.103], [0.267, 1.58, 20.114], [9.007, 5.145, 22.635], [2.007, 5.152, 22.64], [3.745, 6.832, 20.008], [5.578, 0.168, 20.43], [5.51, 3.711, 24.174], [0.288, 2.839, 18.35], [1.952, 2.687, 20.344], [5.505, 6.518, 24.102], [0.259, 1.317, 22.169], [7.257, 2.563, 23.752], [2.049, 5.415, 20.427], [9.009, 0.123, 20.484], [9.006, 8.955, 24.161], [5.543, 2.657, 20.334], [8.985, 4.13, 18.785], [9.009, -0.098, 22.644], [9.293, 9.667, 16.564], [7.256, 6.558, 22.148], [1.976, 4.083, 18.787], [0.218, 5.465, 18.591], [0.973, 0.641, 14.559], [0.615, 8.811, 14.846], [9.078, 9.328, 18.86], [5.484, 3.618, 16.799], [3.141, 9.487, 11.742], [9.213, 6.733, 16.567], [7.197, 5.35, 18.608], [3.716, 2.925, 18.642], [6.035, 8.515, 14.45], [7.606, 7.923, 13.04], [0.164, 8.157, 18.44], [5.496, 7.95, 19.742], [3.135, 7.788, 18.064], [-0.064, 1.258, 16.515], [7.191, 0.042, 15.586], [8.974, 4.517, 16.742], [7.35, 3.722, 15.448], [4.38, 6.604, 15.593], [5.487, 0.808, 17.143], [2.892, 6.368, 16.744], [8.533, 1.844, 15.642]]}, "notes_on_the_results": {"known_limit": "Where our DFT code holds a lanthanide's 4f shell in the core, it uses pslibrary's PAW files with an added f projector. That projector was set by agreement with VASP, so a repeat in VASP isn't wholly independent. "}, "run_times": ["melt and quench of 2 cells with the learned potential PET-MAD, 64 runs (166 atoms): 3,091 to 5,809 s each on 4 vCPUs (AMD EPYC, Intel Xeon).", "r²SCAN relaxation in our DFT code, 128 runs (166 atoms): 147 to 1,119 s each on 16 vCPUs (AMD EPYC, Intel Xeon).", "HSE06 single point in our DFT code, 4 runs (166 atoms): 480 to 665 s each on 16 vCPUs (AMD EPYC)."]}